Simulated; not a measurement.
{"formula": "RuP2", "space_group": "Pnnm", "property": "relaxed structure and ground state", "method": {"name": "LDA", "program": "dft", "in_general": "The crystal is relaxed with density functional theory in a plane-wave PAW code, using LDA, the local density approximation, with spin. DFT starts from a learned potential's guess (PET-MAD or PET-OMat) where that lies near the starting structure, and from the starting structure too where the guess goes far. A few collinear magnetic orders are tried wherever a moment survives, and the relaxation keeps the starting symmetry unless such an order lowers it. All this is at 0 K, for perfectly ordered crystals, without zero-point energy, spin–orbit coupling, a Hubbard U or long-range dispersion forces.", "caveats": ["Its PAW files were made for PBE, and in tests two programs' LDA formation energies typically differed by 0.01 eV per atom, and by 0.02 in oxides."]}, "structure": {"cell": {"a": 5.077, "b": 5.839, "c": 2.85}, "sites": [["Ru", "2a", 0, 0, 0], ["P", "4g", 0.1627, 0.3719, 0]], "relaxed_in": "LDA", "starting_structure": "a measured one from the Crystallography Open Database", "before_relaxation": {"space_group": "Pnnm", "cell": {"a": 5.117, "b": 5.892, "c": 2.871}, "sites": [["Ru", "2a", 0, 0, 0], ["P", "4g", 0.1617, 0.3727, 0]]}}, "values": {"volume_Å3_per_atom": 14.08, "density_g_per_cm3": 6.41, "formation_energy_eV_per_atom": -0.719, "band_gap_eV": 0.45, "least_direct_gap_eV": 0.98, "magnetic_order": "none"}, "measured": ["Measured at an unlisted temperature: a = 5.117 Å, b = 5.892 Å and c = 2.871 Å (Acta Chemica Scandinavica A 31, 253, 1977; COD 9009913). The relaxed volume is 2.4% smaller. In the measured cell, the relaxed fractional coordinates put every atom within 0.01 Å of its measured place."], "notes_on_the_results": {"notes": ["Relaxed RuP₂: space group Pnnm, 6 atoms in the primitive cell, 14.08 Å³ per atom, 6.41 g/cm³", "Neighbours: Ru has 6 P (2 at 2.32 and 4 at 2.35 Å) and 2 Ru at 2.85 Å [RuP₆ octahedron, angles 75 to 105°]. P has 1 P at 2.23 Å and 3 Ru (1 at 2.32 and 2 at 2.35 Å).", "Formation energy: −0.719 eV per atom, from hcp Ru (space group P6_3/mmc) and black P (space group Cmce; measured enthalpies start from red P or else from white P, which lies higher).", "Magnetism: no moments survive from a start with parallel spins.", "Band gap (LDA): 0.45 eV, indirect, from the zone-boundary point k = (0, 0.5, 0.5) to a point near k = (0, 0, 0.22). The least direct gap is 0.98 eV, at a point near k = (0, 0.26, 0.25). Here k is in the reciprocal axes of the conventional cell."]}, "run_times": {"this_calculation": ["LDA single point, 3 runs (6 atoms): from 5 s (108 k-points, spin-polarised) to 7 s (480 k-points) on 4 vCPUs (Intel Xeon), summing to 18 s.", "LDA relaxation (6 atoms, 224 k-points, 6 steps): 8 s on 4 vCPUs (Intel Xeon).", "LDA single point with band energies, 2 runs (6 atoms, 270 k-points): 6 s (bands at 37 k-points) and 8 s (bands at 258 k-points) on 4 vCPUs (Intel Xeon).", "Together these used 2.7 vCPU-minutes."]}}